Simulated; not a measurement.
{"formula": "Li2TiVO4", "space_group": "P2/m", "property": "altermagnetism and spin splitting", "method": {"name": "r²SCAN+U (U = 1.4 eV on Ti and 1 eV on V)", "program": "dft", "known_error": "Its classing of a given order agreed with a second analysis for all 137 antiferromagnets in our tests, so it is as sure as the calculated order and structure."}, "notes": ["These values belong to the calculated collinear order, which may well not be the real one, and another order would have others.", "The remaining notes are on the crystal's structure and ground state.", "In our tests on oxides, the gap in r²SCAN with a U missed measured ones by 0.5 eV on average, and was about as often too wide as too narrow.", "r²SCAN+U can choose the wrong magnetic order, or give one to a crystal that really has none."], "caution": "The crystal's structure or ground state is in some doubt; see the notes after the results.", "values": {"is_altermagnet": false, "largest_spin_moment_within_a_sphere_μB": 1.93}, "structure": {"cell": {"a": 5.055, "b": 2.95, "c": 5.135, "beta": 108.31}, "sites": [["Li", "1a", 0, 0, 0], ["Li", "1e", 0.5, 0.5, 0], ["Ti", "1f", 0, 0.5, 0.5], ["V", "1g", 0.5, 0, 0.5], ["O", "2m", 0.2287, 0, 0.7301], ["O", "2n", 0.2417, 0.5, 0.2636]], "relaxed_in": "r²SCAN+U (U = 1.4 eV on Ti and 1 eV on V)", "starting_structure": "a calculated one from the Materials Project"}, "ground_state": {"method": "r²SCAN+U", "program": "dft", "energy_above_hull_meV_per_atom": 18, "magnetic_order": "antiferromagnetic", "kind_of_order_is_decided_in_this_method": false}, "notes_on_the_results": {"notes": ["In the calculated order, spins are opposed in all of the V–V pairs at 2.95 Å. The real crystal's pattern can be another.", "It isn't an altermagnet, since a translation takes one spin's atoms to the other's, which makes the two spins' bands the same at every k-point. None of the orders that were searched is one.", "The remaining notes are on the crystal's structure and ground state.", "Another structure of this formula, one from the Materials Project in space group P-1, lies 16 meV per atom below the crystal.", "The magnetic order is undecided, since the lowest states are too close to rank with confidence.", "Against the structure on which the magnetic orders were first compared, the lowest one's relaxation strains the crystal by up to 2.0% and shifts atoms by up to 0.05 Å."]}}